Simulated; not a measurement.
{"formula": "Mg2Al4Si5O18", "space_group": "Cccm", "property": "point defect", "of": {"defect": "F on O's site", "site": ["O", "8l", 0.2499, 0.5435, 0]}, "method": {"name": "r²SCAN supercell at one k-point, searched from several starting structures in PBEsol, corrected for its size, and set against HSE06's band edges", "program": "VASP 6.6.1, with our DFT code for the band edges and the permittivity, and pydefect 0.10.1 for the correction", "known_error": "Twenty donors' levels were 0.15 eV from measured ones on average, but the seven deeper than 0.1 eV were 0.4 off and the worst 1.4; formation energies were 0.5 eV off for Schottky and Frenkel pairs, nearly all in halides, and a like calculation of neutral oxygen vacancies was 0.8 eV off."}, "notes": ["The remaining notes are on the crystal's structure and ground state.", "The gap in r²SCAN is typically 20 to 30% too narrow, by our tests."], "caution": "Some of these results are doubtful; see the notes after them.", "values": {"host_band_gap_eV": 6.72, "stable_charges": [1, -1], "transition_levels": [{"charges": "+1/-1", "above_valence_band_eV": 5.11, "below_conduction_band_eV": 1.61}], "formation_energy_with_fermi_level_at_valence_band_top_eV": {"+1": -2.58, "0": 3.08, "-1": 7.65}, "formation_energy_with_fermi_level_in_mid_gap_eV": 0.78, "growth_for_these_energies": {"favours_the_defect": "most", "chemical_potentials_from_elements_at_0_K_eV": {"F": -4.93, "O": -4.53}, "in_equilibrium_with": ["elemental Si", "solid SiO₂ from the Materials Project", "solid Al₂SiO₅ from the Materials Project", "solid Mg₇Si₈O₂₂F₂ from the Materials Project"]}}, "structure": {"cell": {"a": 9.721, "b": 17.09, "c": 9.37}, "sites": [["Mg", "8h", 0, 0.1624, 0.25], ["Al", "8k", 0.25, 0.25, 0.25], ["Al", "8l", 0.1916, 0.0508, 0], ["Si", "4a", 0, 0, 0.25], ["Si", "8l", 0.0781, 0.3071, 0], ["Si", "8l", 0.2381, 0.6355, 0], ["O", "8l", 0.0797, 0.6648, 0], ["O", "8l", 0.1851, 0.3774, 0], ["O", "8l", 0.2499, 0.5435, 0], ["O", "16m", 0.0836, 0.0625, 0.1511], ["O", "16m", 0.1028, 0.2524, 0.1413], ["O", "16m", 0.189, 0.1737, 0.3584]], "relaxed_in": "r²SCAN", "starting_structure": "a calculated one from the Materials Project"}, "ground_state": {"method": "r²SCAN", "program": "our DFT code", "energy_above_hull_meV_per_atom": 0, "magnetic_order": "none"}, "notes_on_the_results": {"notes": ["Charges from +1 to −1 were calculated, in a supercell of 116 atoms whose images lie 9.7 Å apart. There, at one mean-value k-point, away from Γ, VASP relaxed 14 defect structures with PBEsol, and then, with r²SCAN, the best at each charge that the defect held. A relaxation stops, often at its first step in the second functional, once it is predicted to gain under 4 meV more in the first or 8 meV in the second, and that gain is counted. One that runs out of steps may have up to 50 meV left. The size correction (after Kumagai and Oba) uses a static permittivity of 4.4 to 5.0 by axis. Of three sites it is on the one that is lowest at a charge of +1, by 0.30 and 0.37 eV in PBEsol. Its other charges were started only there, and on another site its levels may differ. Of the six sites that O has, only three were calculated.", "Aligned by the mean electrostatic potential, HSE06's valence-band top lies 0.87 eV below r²SCAN's, and its conduction-band bottom 0.23 eV above r²SCAN's, whose gap is 5.63 eV with the supercell's settings. Unless it is said below, a deep level stays put while those edges move, so its depth changes by that edge's shift.", "The level (+1/−1) takes more than one electron at once (negative U), and there the charge 0 lies 0.55 eV higher.", "At a charge of +1, it has 1 Si at 1.69 Å and 1 Al at 1.86 Å, where O had 1 Si at 1.58 Å and 1 Al at 1.71 Å. At a charge of −1, it has 1 Al at 1.76 Å, where O had 1 Si at 1.58 Å and 1 Al at 1.71 Å (of which 1 Si is now 2.77 Å away), and lies 1.9 Å off the site.", "F₂ and O₂ are taken as no richer than at 1000 K and 1 bar, and all else is at 0 K. With the Fermi level less than 2.58 eV above the valence-band top its energy is below zero, so it would form until it had pushed the Fermi level back.", "Only the nearest neighbours are listed, so longer bonds may be left out. HSE06 often makes so wide a gap too narrow, by a few tenths of an eV or, in the widest, by over 2 eV, so levels may lie further from one edge or both than is given, and one just inside the true gap may be missed. The edges' error also passes into the formation energies of charged states, and of those with a shallow or localised carrier.", "The remaining notes are on the crystal's structure and ground state.", "Learned potentials relaxed some other structures of this formula and put them higher, and DFT didn't calculate them, so one may still be lower."]}, "run_times": {"this_property": ["Our DFT code, r²SCAN single point (58 atoms, 16 k-points): 33 s on 4 vCPUs (AMD EPYC).", "Our DFT code, HSE06 single point with band energies (58 atoms, 8 k-points, bands at 1 k-point): 2.2 min on 32 vCPUs (AMD EPYC).", "Our DFT code, r²SCAN single point with band energies (58 atoms, 3×3×3 k-mesh, bands at 4 k-points): 15 s on 16 vCPUs (AMD EPYC).", "Our DFT code, r²SCAN DFPT Γ-point phonons, permittivity and Born charges with their ground state (58 atoms, 16 k-points, further k-points of its own for the field's response): 4.8 min on 16 vCPUs (AMD EPYC).", "pydefect, finite-size charge corrections, 13 runs: 2 to 4 s each on 4 vCPUs (AMD EPYC), summing to 41 s.", "Its runs, timed or not, include those on the perfect crystal, and any on an element, but not those behind its hull of competing phases."]}}